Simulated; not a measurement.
{"formula": "Ca2Sn", "space_group": "Pnma", "property": "point defect", "of": {"defect": "B on Sn's site"}, "method": {"name": "r²SCAN supercell at one k-point, searched from several starting structures in PBEsol, corrected for its size, and set against HSE06's band edges", "program": "VASP 6.6.1, with our DFT code for the band edges and the permittivity, and pydefect 0.10.1 for the correction", "known_error": "Twenty-four acceptors' levels were 0.26 eV from measured ones on average, and mostly too deep; formation energies were 0.5 eV off for Schottky and Frenkel pairs, nearly all in halides, and a like calculation of neutral oxygen vacancies was 0.8 eV off."}, "notes": ["Charges from +1 to −1 were calculated, in a supercell of 48 atoms whose images lie 12.4 Å apart. There, at one mean-value k-point, away from Γ, VASP relaxed eight defect structures with PBEsol, and then, with r²SCAN, the best at each charge that the defect held. A relaxation stops, often at its first step in the second functional, once it is predicted to gain under 4 meV more in the first or 8 meV in the second, and that gain is counted. One that runs out of steps may have up to 50 meV left. The size correction (after Kumagai and Oba) uses a static permittivity of 22 to 26 by axis, from our DFT code's perturbation theory with r²SCAN. That functional gives this crystal a direct gap of only 0.31 eV, so the permittivity is a rough one, from a coarse k-mesh that avoids the points of high symmetry."], "caution": "Some of these results are doubtful; see the notes after them.", "values": {"host_band_gap_eV": 0.39, "stable_charges": [0, -1], "transition_levels": [{"charges": "0/-1", "above_valence_band_eV": 0.12, "below_conduction_band_eV": 0.27, "kind": "probably a shallow acceptor"}], "formation_energy_with_fermi_level_at_valence_band_top_eV": {"0": 1.97, "-1": 2.09}, "formation_energy_with_fermi_level_in_mid_gap_eV": 1.89, "growth_for_these_energies": {"favours_the_defect": "most", "chemical_potentials_from_elements_at_0_K_eV": {"B": -0.58, "Sn": -2.3}, "in_equilibrium_with": ["elemental Ca", "solid CaB₄ from the Materials Project"]}, "unpaired_electrons": {"0": 1, "-1": 0}}, "structure": {"cell": {"a": 7.926, "b": 5.067, "c": 9.532}, "sites": [["Ca", "4c", 0.0216, 0.25, 0.1839], ["Ca", "4c", 0.1574, 0.25, 0.5715], ["Sn", "4c", 0.2508, 0.25, 0.8921]], "relaxed_in": "r²SCAN", "starting_structure": "a calculated one from the Materials Project"}, "ground_state": {"method": "r²SCAN", "program": "our DFT code", "energy_above_hull_meV_per_atom": 0, "magnetic_order": "none"}, "notes_on_the_results": {"notes": ["Aligned by the mean electrostatic potential, HSE06's valence-band top lies 0.03 eV below r²SCAN's, and its conduction-band bottom 0.04 eV above r²SCAN's, whose gap is 0.32 eV with the supercell's settings. These values leave out spin–orbit coupling, which hardly changes the ground state's gap. Unless it is said below, a deep level stays put while those edges move, so its depth changes by that edge's shift.", "At a charge of 0 the hole has a wide orbital made of the band's own states, so that hole's energy is counted from the valence-band top, and moves with it from r²SCAN to HSE06.", "At a charge of −1, it has 7 Ca at 2.77 to 3.31 Å, where Sn had 9 Ca at 3.14 to 3.69 Å (of which 2 Ca are now 3.97 to 4.07 Å away). At a charge of 0, with one unpaired electron and 42% of the atoms' spin on one B, it has 7 Ca at 2.83 to 3.32 Å, where Sn had 9 Ca at 3.14 to 3.69 Å (of which 2 Ca are now 4.03 to 4.08 Å away).", "The level (0/−1) is probably shallow, since nearly all of its depth is the correction for the cell's size. Only the nearest neighbours are listed, so longer bonds may be left out.", "The remaining notes are on the crystal's structure and ground state.", "In r²SCAN, a gap as narrow as this crystal's is often half the real one, or less."]}, "run_times": {"this_property": ["Our DFT code, r²SCAN single point (12 atoms, 45 k-points): 11 s on 4 vCPUs (AMD EPYC).", "Our DFT code, HSE06 single point with band energies (12 atoms, 54 k-points, bands at 3 k-points): 4.5 min on 16 vCPUs (AMD EPYC).", "Our DFT code, r²SCAN single point with band energies (12 atoms, 54 k-points, bands at 4 k-points): 12 s on 4 vCPUs (AMD EPYC).", "Our DFT code, r²SCAN DFPT permittivity and Born charges with their ground state (12 atoms, 45 k-points): 3.5 min on 16 vCPUs (AMD EPYC).", "Our DFT code, r²SCAN DFPT Γ-point phonons with their ground state (12 atoms, 45 k-points): 17 min on 16 vCPUs (AMD EPYC).", "pydefect, finite-size charge corrections, 7 runs: 2 s each on 4 vCPUs (AMD EPYC), summing to 14 s.", "Its runs, timed or not, include those on the perfect crystal, and any on an element, but not those behind its hull of competing phases."]}}